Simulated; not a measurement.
{"material": "Nb₃Rh on Ge(111)", "family": "metallic compounds on silicon and germanium", "design": {"semiconductor": "Ge", "face": "(111)", "contact": "Nb3Rh"}, "name": "Nb₃Rh on Ge(111)", "semiconductor": "Ge", "semiconductor_face": "(111)", "contact": "Nb3Rh", "contact_structure": "relaxed from COD 1538197", "contact_space_group": "Pm-3n", "spin": "none, so any magnetic order is left out", "terminating_element": null, "segregated_element": null, "method": "Periodic cells of alternating semiconductor and contact, each with two interfaces and its own orientation of the contact, which takes the strain. The learned potential PET-MAD chose each cell's endings and arrangement. Our DFT code then relaxed all but the semiconductor's middle in r²SCAN (PAW, 480 eV). A barrier joins r²SCAN's Fermi level to the bulk's HSE06 band edges through the electrostatic potential in that middle, with spin–orbit coupling in the valence edge. It and the interface energy are means of the cell's two interfaces. The interface energy is against the bulk semiconductor and the strained contact, whose strain energy is the learned potential's, at the chemical potentials given, which are in the middle of any range that is left free, and against the pure element for any added atoms. That with no reservoir has each cell at the potentials that favour it least, of those that the two crystals allow. A relaxation has settled once its forces are under 0.12 eV/Å and the next step promises under 0.03 eV, or once they are under 0.35 eV/Å and two steps have gained under 0.03 eV.", "check_against_measurements": {"summary": "This method failed its comparison with measurements on such contacts. Against published barriers of 12 compound contacts on Si and Ge, half of them sputtered nitrides and most with one reading, it was 0.30 eV off (root mean square). The difference between two contacts was 0.36 eV off, which is worse than the 0.26 eV of predicting none, and had the right sign in only 7 of 18 pairs that differ by 0.2 eV or more. Three of the nitrides, including the worst miss, had an amorphous layer at the interface, which the calculation lacks, but it fails without them too. SiGe and interface energies are unchecked. So these values are this method's, and aren't known to be a real contact's.", "properties": {}}, "known_limit": "In the comparison with measurements, six of the seven contacts on Ge whose electron barriers were calculated under 0.35 eV measure 0.49 to 0.60 eV. So a low calculated electron barrier on Ge, or a high one for holes, is probably not a real contact's.", "notes": ["with one cell, the barrier is that of the arrangement found, and another search could give a different one", "every interface is clean and at 0 K; the search lets the outer 3 to 4 Å of each crystal mix, which for a reactive metal can take up most or all of the contact, as that may be only 11 Å thick", "the search is short and can miss the lowest arrangement, and the barriers have no image lowering or band bending", "the k-mesh is shifted to leave out the zone's centre, so states at a band's very edge aren't sampled; a negative barrier means that the Fermi level lies in the band, and its size is rough", "VASP supplied the band edges' small steps from the k-mesh to the true extrema, and the spin–orbit shift"], "caution": "Some of these results are doubtful; see the notes after them.", "electron_barrier_eV": 0.38, "hole_barrier_eV": 0.27, "hse06_band_gap_eV": 0.65, "interface_energy_J_per_m2": 0.47, "interface_energy_with_no_reservoir_J_per_m2": 0.8, "values_are": "means over the cells", "cells_without_a_result": 0, "barrier_standard_error_eV": 0.14, "barrier_standard_error_is": "from the 0.14 eV by which such a contact's cells usually scatter", "chemical_potentials_against_the_elements_eV": {"Ge": 0.0, "Nb": -0.21, "Rh": -0.63}, "cells": [{"contact_face": "(111)", "contact_strains_percent": [-4.5, -4.5], "area_angstrom2": 41.8, "formula": "Ge43Nb28Rh12", "electron_barrier_eV": 0.38, "hole_barrier_eV": 0.27, "interface_energy_J_per_m2": 0.47, "rough_electron_barriers_at_the_semiconductors_upper_and_lower_faces_from_the_field_in_its_middle_eV": [0.49, 0.28], "depth_of_the_deepest_atom_whose_bonding_differs_from_the_bulks_angstrom": 4.2, "k_mesh": [4, 4, 1], "largest_force_eV_per_angstrom": 0.05, "relaxation_settled": true, "thickest_mixed_layer_angstrom": 1.2, "contact_atoms": 40, "contact_atoms_over_3.6_angstrom_from_the_semiconductors": 21, "structure_from_the_learned_potential": {"lattice_angstrom": [[0.0, 6.951, 0.0], [-6.02, -3.476, 0.0], [-0.011, -2.317, 38.187]], "species": ["Rh", "Nb", "Nb", "Nb", "Rh", "Nb", "Nb", "Nb", "Rh", "Ge", "Ge", "Ge", "Rh", "Nb", "Ge", "Ge", "Ge", "Ge", "Ge", "Ge", "Ge", "Ge", "Ge", "Ge", "Ge", "Ge", "Ge", "Ge", "Ge", "Ge", "Ge", "Ge", "Ge", "Ge", "Ge", "Ge", "Ge", "Ge", "Ge", "Ge", "Ge", "Ge", "Ge", "Ge", "Ge", "Ge", "Ge", "Ge", "Ge", "Ge", "Rh", "Ge", "Ge", "Ge", "Ge", "Rh", "Nb", "Nb", "Nb", "Rh", "Nb", "Nb", "Nb", "Rh", "Nb", "Nb", "Nb", "Rh", "Nb", "Nb", "Nb", "Rh", "Nb", "Nb", "Nb", "Rh", "Nb", "Nb", "Nb", "Rh", "Nb", "Nb", "Nb"], "cartesian_positions_angstrom": [[-1.998, 1.16, -15.058], [-3.956, 2.863, -14.36], [-2.494, -1.392, -14.359], [-5.556, -1.474, -14.359], [-6.011, 1.156, -13.562], [-0.501, 0.155, -12.729], [-1.875, 2.95, -12.729], [-3.617, 0.368, -12.725], [-4.0, 4.631, -12.327], [-5.815, -1.182, -11.229], [-2.114, 5.647, -11.22], [-4.064, 2.495, -11.207], [-1.986, 1.158, -10.401], [-6.009, 1.159, -10.299], [-2.035, 3.412, -8.792], [-3.925, 0.002, -8.787], [-0.026, 0.072, -8.788], [-4.002, 4.636, -7.877], [-1.994, 1.163, -7.744], [-6.008, 1.164, -7.723], [-2.007, 1.158, -5.325], [-4.013, -2.317, -5.325], [0.0, 4.634, -5.325], [0.0, 2.317, -4.506], [-2.007, 5.793, -4.506], [-4.013, 2.317, -4.506], [0.0, 2.317, -2.048], [-2.007, -1.158, -2.048], [-4.013, 2.317, -2.048], [-4.013, 0.0, -1.229], [0.0, 6.951, -1.229], [-2.007, 3.476, -1.229], [-4.013, 0.0, 1.229], [0.0, 0.0, 1.229], [-2.007, 3.476, 1.229], [-2.007, 1.158, 2.048], [-4.013, 4.634, 2.048], [0.0, 4.634, 2.048], [-2.007, 1.158, 4.506], [-4.013, -2.317, 4.506], [0.0, 4.634, 4.506], [0.0, 2.317, 5.325], [-2.007, 5.793, 5.325], [-4.013, 2.317, 5.325], [-4.023, 2.316, 7.774], [-6.028, -1.164, 7.795], [-2.015, 5.79, 7.818], [-2.021, 3.452, 8.63], [-4.038, 0.013, 8.636], [-6.008, 3.477, 8.64], [-6.014, -1.156, 10.579], [-2.202, 3.377, 11.098], [-4.005, 0.224, 11.104], [-5.833, 3.36, 11.109], [-2.009, 5.797, 11.663], [-4.011, 2.32, 12.378], [-0.114, 4.079, 12.863], [-1.468, 1.348, 12.863], [-4.44, -1.937, 12.865], [-2.007, 5.796, 14.075], [-5.494, 3.221, 14.561], [-4.054, 0.584, 14.562], [-2.49, 3.152, 14.565], [-6.02, -1.157, 15.26], [-0.441, 4.908, 16.112], [-3.556, 4.882, 16.114], [-2.021, 0.638, 16.113], [-4.014, 2.318, 16.924], [-1.505, 3.19, 17.653], [-4.515, -0.288, 17.654], [-6.021, -2.897, 17.655], [-2.007, 5.793, 18.413], [-2.494, 1.445, 19.217], [-5.53, 1.438, 19.22], [-4.018, 4.069, 19.219], [-6.021, -1.157, 19.99], [-3.513, -0.291, 20.762], [-0.506, 6.664, 20.764], [-2.005, 4.056, 20.765], [-4.014, 2.318, 21.528], [-4.512, -2.046, 22.32], [-1.524, 1.457, 22.32], [-6.005, 0.591, 22.323]]}, "structure_relaxed_in_r2scan": {"lattice_angstrom": [[0.0, 6.951, 0.0], [-6.02, -3.476, 0.0], [-0.011, -2.318, 38.21]], "species": ["Rh", "Nb", "Nb", "Nb", "Rh", "Nb", "Nb", "Nb", "Rh", "Ge", "Ge", "Ge", "Rh", "Nb", "Ge", "Ge", "Ge", "Ge", "Ge", "Ge", "Ge", "Ge", "Ge", "Ge", "Ge", "Ge", "Ge", "Ge", "Ge", "Ge", "Ge", "Ge", "Ge", "Ge", "Ge", "Ge", "Ge", "Ge", "Ge", "Ge", "Ge", "Ge", "Ge", "Ge", "Ge", "Ge", "Ge", "Ge", "Ge", "Ge", "Rh", "Ge", "Ge", "Ge", "Ge", "Rh", "Nb", "Nb", "Nb", "Rh", "Nb", "Nb", "Nb", "Rh", "Nb", "Nb", "Nb", "Rh", "Nb", "Nb", "Nb", "Rh", "Nb", "Nb", "Nb", "Rh", "Nb", "Nb", "Nb", "Rh", "Nb", "Nb", "Nb"], "cartesian_positions_angstrom": [[-1.987, 1.164, -15.05], [-3.95, 2.864, -14.34], [-2.493, -1.39, -14.346], [-5.573, -1.472, -14.345], [-6.005, 1.16, -13.646], [-0.519, 0.166, -12.697], [-1.883, 2.951, -12.702], [-3.598, 0.373, -12.706], [-4.006, 4.662, -12.353], [-5.806, -1.16, -11.22], [-2.137, 5.653, -11.194], [-4.135, 2.522, -11.286], [-1.999, 1.192, -10.384], [-6.025, 1.181, -10.336], [-2.014, 3.412, -8.779], [-3.947, 0.05, -8.781], [-0.064, 0.085, -8.809], [-4.006, 4.66, -7.902], [-2.007, 1.173, -7.728], [-6.044, 1.194, -7.729], [-2.007, 1.158, -5.325], [-4.013, -2.317, -5.325], [0.0, 4.634, -5.325], [0.0, 2.317, -4.506], [-2.007, 5.793, -4.506], [-4.013, 2.317, -4.506], [0.0, 2.317, -2.048], [-2.007, -1.158, -2.048], [-4.013, 2.317, -2.048], [-4.013, 0.0, -1.229], [0.0, 6.951, -1.229], [-2.007, 3.476, -1.229], [-4.013, 0.0, 1.229], [0.0, 0.0, 1.229], [-2.007, 3.476, 1.229], [-2.007, 1.158, 2.048], [-4.013, 4.634, 2.048], [0.0, 4.634, 2.048], [-2.007, 1.158, 4.506], [-4.013, -2.317, 4.506], [0.0, 4.634, 4.506], [0.0, 2.317, 5.325], [-2.007, 5.793, 5.325], [-4.013, 2.317, 5.325], [-4.009, 2.316, 7.774], [-6.012, -1.155, 7.777], [-2.001, 5.792, 7.814], [-2.001, 3.455, 8.63], [-4.006, 0.011, 8.624], [-5.993, 3.466, 8.625], [-6.022, -1.162, 10.408], [-2.179, 3.356, 11.114], [-4.05, 0.25, 11.098], [-5.83, 3.374, 11.1], [-2.013, 5.81, 11.637], [-4.011, 2.335, 12.368], [-0.119, 4.009, 12.878], [-1.403, 1.369, 12.864], [-4.472, -1.884, 12.834], [-2.006, 5.793, 14.057], [-5.512, 3.222, 14.516], [-4.035, 0.582, 14.539], [-2.495, 3.169, 14.512], [-6.016, -1.165, 15.267], [-0.447, 4.898, 16.088], [-3.556, 4.889, 16.094], [-2.0, 0.65, 16.081], [-4.015, 2.32, 16.871], [-1.504, 3.186, 17.636], [-4.499, -0.288, 17.652], [-6.022, -2.913, 17.661], [-2.0, 5.787, 18.41], [-2.486, 1.444, 19.216], [-5.516, 1.424, 19.224], [-3.997, 4.056, 19.217], [-6.015, -1.164, 20.009], [-3.503, -0.289, 20.774], [-0.499, 6.67, 20.758], [-2.005, 4.061, 20.787], [-4.011, 2.315, 21.568], [-4.493, -2.042, 22.352], [-1.522, 1.441, 22.379], [-6.002, 0.606, 22.35]]}}], "notes_on_the_results": {"notes": ["at electron barriers under 0.28 eV the Fermi level is inside r²SCAN's own conduction band, whose electrons may hold the barrier up", "the search could add or remove atoms at the chemical potentials given, as if from a reservoir, and the interface energy includes what that gained; had the two crystals been their only source, with pure elements left over, the same cells would give 0.80 J/m², or less if those elements reacted in turn"]}, "run_times": ["structure search with the learned potential PET-MAD (83 atoms): 474 s on 16 vCPUs (AMD EPYC).", "r²SCAN relaxation in our DFT code (83 atoms): 153 s on 16 vCPUs (AMD EPYC).", "r²SCAN single point in our DFT code (83 atoms): 288 s on 16 vCPUs (AMD EPYC)."]}